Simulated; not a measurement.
{"formula": "Bi2TeO6", "space_group": "Cmce", "property": "Seebeck coefficient against doping and temperature", "of": {"carriers": "electrons"}, "method": {"name": "Boltzmann equation at a constant relaxation time, on r²SCAN's bands with spin–orbit coupling", "program": "The DFT code and BoltzTraP2 26.3.1", "known_error": "In our only tests with gaps over 1 eV in r²SCAN, on three oxides and TiCoSb, whose gaps reach 2.2 eV, it fell short of all 14 measured coefficients, typically by a third. Our checks add no k-points between the lines that a note describes, so a value can occasionally be off by several times what they show, above all where many bands cross near an edge, as in a supercell."}, "notes": ["Each mass is that of one parabolic band with as many electrons and the same conductivity or Seebeck coefficient.", "The values without an axis are for grains of all orientations side by side.", "While one sign of carrier conducts, the coefficient depends on how the relaxation time changes with energy, and not on its length. The second set of values has scattering in proportion to the density of states, which in doped crystals missed measurements by more, nearly always falling short, and sometimes had the wrong sign.", "Doping only moves the Fermi level in the static crystal's bands, which is crude at 10²¹ per cm³. Phonon drag and polarons are left out, and whether the crystal can be so doped or so heated isn't calculated.", "The remaining notes are on the crystal's structure and ground state.", "A real form can lie above another if it is made at high pressure or temperature. DFT can also misrank two forms, as r²SCAN puts rutile above anatase, and hcp Co above bcc."], "structure": {"cell": {"a": 5.387, "b": 16.665, "c": 5.386}, "sites": [["Bi", "8f", 0, 0.1729, 0.4869], ["Te", "4a", 0, 0, 0], ["O", "8e", 0.25, 0.2483, 0.25], ["O", "8e", 0.25, 0.4721, 0.25], ["O", "8f", 0, 0.1094, 0.0778]], "relaxed_in": "r²SCAN", "starting_structure": "a calculated one from the Materials Project"}, "values": {"net_doping_per_cm3": [1e+18, 1e+19, 1e+20, 1e+21], "seebeck_coefficient_microvolt_per_K": {"300 K": [-393, -204, -65, -29], "600 K": [-486, -291, -122, -53], "900 K": [-547, -351, -172, -75]}, "seebeck_coefficient_with_scattering_by_density_of_states_microvolt_per_K": {"300 K": [-345, -159, -33, -1], "600 K": [-430, -236, -68, 0], "900 K": [-480, -284, -102, -12]}, "seebeck_coefficient_by_axis_microvolt_per_K": {"a": {"300 K": [-395, -206, -68, -39], "600 K": [-492, -297, -131, -67], "900 K": [-560, -364, -189, -90]}, "b": {"300 K": [-391, -202, -61, 2], "600 K": [-480, -284, -111, -4], "900 K": [-531, -334, -149, -18]}, "c": {"300 K": [-394, -204, -65, -31], "600 K": [-486, -292, -122, -57], "900 K": [-548, -352, -174, -81]}}, "conductivity_over_relaxation_time_1e18_per_ohm_m_s": {"300 K": [0.058, 0.58, 5.1, 26], "600 K": [0.054, 0.53, 4.8, 26], "900 K": [0.048, 0.47, 4.3, 25]}, "conductivity_over_relaxation_time_by_axis_1e18_per_ohm_m_s": {"a": {"300 K": [0.06, 0.59, 5.4, 38], "600 K": [0.056, 0.56, 5.2, 38], "900 K": [0.052, 0.52, 4.9, 37]}, "b": {"300 K": [0.057, 0.56, 4.8, 14], "600 K": [0.051, 0.5, 4.3, 14], "900 K": [0.043, 0.42, 3.7, 13]}, "c": {"300 K": [0.058, 0.57, 5.1, 26], "600 K": [0.053, 0.53, 4.8, 26], "900 K": [0.047, 0.47, 4.3, 26]}}, "fermi_level_above_the_conduction_band_bottom_eV": {"300 K": [-0.05, 0.02, 0.16, 0.47], "600 K": [-0.16, -0.04, 0.14, 0.46], "900 K": [-0.3, -0.12, 0.1, 0.45]}, "conductivity_mass_in_electron_masses": {"300 K": [0.48, 0.49, 0.55, 1.1], "600 K": [0.53, 0.53, 0.59, 1.1], "900 K": [0.59, 0.6, 0.66, 1.1]}, "seebeck_mass_in_electron_masses": {"300 K": [0.46, 0.46, 0.48, 0.97], "600 K": [0.47, 0.47, 0.49, 0.89], "900 K": [0.51, 0.51, 0.54, 0.86]}, "highest_power_factor_over_relaxation_time_1e10_W_per_m_K2_s": {"300 K": 2.7, "600 K": 7.3, "900 K": 14}, "doping_at_that_power_factor_per_cm3": {"300 K": 3e+19, "600 K": 9e+20, "900 K": 8e+20}, "seebeck_coefficient_at_that_power_factor_microvolt_per_K": {"300 K": -138, "600 K": -55, "900 K": -82}, "with_a_coefficient_of_at_least_100_microvolt_per_K": {"highest_power_factor_over_relaxation_time_1e10_W_per_m_K2_s": {"600 K": 7.1, "900 K": 14}, "doping_at_that_power_factor_per_cm3": {"600 K": 7e+19, "900 K": 4e+20}, "seebeck_coefficient_at_that_power_factor_microvolt_per_K": {"600 K": -141, "900 K": -101}}, "gap_of_these_bands_eV": 2.03}, "ground_state": {"method": "r²SCAN", "program": "dft", "energy_above_hull_meV_per_atom": 8, "magnetic_order": "none"}, "notes_on_the_results": {"notes": ["The bands have a gap of 2.03 eV, against a gap of 2.04 eV without spin–orbit coupling.", "Within 0.3 eV of their bottom, the conduction bands have minima at the zone-boundary point k = (0, 1, 0) (one valley). Here k is in the reciprocal axes of the conventional cell. Valleys with a barrier of under 15 meV between them count as one. Where two bands cross, the interpolation can make the crossing look like a valley.", "The sums count the calculated bands' states within 1.2 eV of the band edges, with BoltzTraP2's limit on the Fermi function's argument (fd._FD_XMAX) set to 60. For the second set, our script finds the mean squared velocity at each energy in bins of 0.005 meV, on up to eight randomly shifted k-meshes.", "BoltzTraP2 interpolated the bands from 507 k-points that symmetry leaves distinct, and misses further points near the edges by about 1 meV. The crystal's lattice planes lie up to 8.3 Å apart, so each k-point near a band edge was put on a line of 16 across the zone, at right angles to those planes. As a check, the sums were repeated with lines of half as many, and with a Fourier series that is smoother from one line to the next, each time with other random shifts. That changes the given tables of Seebeck coefficients and conductivities by 1% or less, with a coefficient's size taken as at least 86 μV/K and at most 500.", "The highest power factor is sought among the dopings of 10¹⁷ to 10²¹ per cm³ that give the coefficient the carriers' own sign, and leave the Fermi level within 0.5 eV of the gap. At 600 and 900 K its coefficient is under 100 μV/K in size, so the carriers' own conduction of heat would leave a poor thermoelectric.", "The remaining notes are on the crystal's structure and ground state.", "The crystal lies 8 meV per atom above another structure of this formula, one from our own calculations in space group P2_1/c.", "Without spin–orbit coupling, a wide gap in r²SCAN of an oxide of Bi is typically within about 10% of the measured edge of absorption."]}, "run_times": {"this_property": ["r²SCAN+SOC single point with band energies, 5 runs (18 atoms, 36 k-points): from 34 s (bands at 21 k-points) to 14 min (bands at 172 k-points) on 16 vCPUs, summing to 22 min.", "BoltzTraP2, band interpolation and Boltzmann transport, 3 runs (18 atoms, 12 bands): from 19 s (293 irreducible k-points) to 25 s (507 irreducible k-points) on 4 vCPUs (AMD EPYC), summing to 64 s.", "BoltzTraP2, band interpolation and search for valleys (18 atoms, 12 bands, 169 irreducible k-points): 2 s on 4 vCPUs (AMD EPYC).", "Together these used 5.8 vCPU-hours."]}}